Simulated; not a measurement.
{"formula": "Mg3Au4Al4", "space_group": "Immm", "property": "Bader charges", "method": {"name": "r²SCAN, with Bader's analysis of the density", "program": "our DFT code", "known_error": "In our tests on over 100 crystals, our DFT code's and VASP's mean charges of an element differed by 0.01 e in the median, and by about 0.3 e at most, in perchlorates, where our DFT code's match a calculation with all the electrons."}, "notes": ["Sites are numbered by element in the order of the structure's list, and are given only where an element's atoms differ by 0.05 e or more.", "A Bader charge is not an oxidation state: in a salt it's usually smaller, and in an alloy it also counts how the atoms share the space.", "Our own script averages the atoms' charges, and gives any maximum of the density on a bond between two like atoms of a non-metal or metalloid to those atoms.", "Electrons between the atoms, as in an electride, count as an atom's unless the density has a maximum there.", "The values leave out spin–orbit coupling."], "values": {"mean_charges_e": {"Mg": 1.6, "Au": -2.93, "Al": 1.74}, "charges_of_unlike_sites_e": {"Au1": -2.44, "Au2": -3.43}, "mean_basin_volumes_Å3": {"Mg": 6.7, "Au": 37.3, "Al": 8.4}}, "structure": {"cell": {"a": 4.002, "b": 7.56, "c": 13.406}, "sites": [["Mg", "2a", 0, 0, 0], ["Mg", "4j", 0.5, 0, 0.3883], ["Au", "4h", 0, 0.2029, 0.5], ["Au", "4i", 0, 0, 0.232], ["Al", "8l", 0, 0.3079, 0.3223]], "relaxed_in": "r²SCAN", "starting_structure": "a calculated one from the Alexandria database"}, "ground_state": {"method": "r²SCAN", "program": "our DFT code", "energy_above_hull_meV_per_atom": 66, "magnetic_order": "none"}, "run_times": {"this_property": ["Our DFT code, r²SCAN single point with Bader charges (11 atoms, 540 k-points): 15 s on 16 vCPUs (AMD EPYC)."]}}